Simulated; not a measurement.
{"material": "amorphous SiO₂/largely crystalline HfO₂ with an oxide layer of 75% Sr and 25% Tc", "family": "dipole layers between amorphous silica and largely crystalline hafnia", "design": {"dopant": "Tc", "codopant": "Sr", "share": 75}, "added_cations_1e14_per_cm2": {"Sr": 5.44, "Tc": 1.81}, "method": "Learned potentials made this structure. NEP89 quenched the two films, and PET-MAD relaxed them, and then, with every mass set to 25 u, melted the middle of the stack at 5000 K, held it at 3200 K for 4.5 ps, cooled it to 1400 K in 9 ps and then to 100 K, and relaxed it. r²SCAN at 500 eV (PAW, Γ point, dipole correction) then relaxed it for up to 12 steps, towards 0.12 eV/Å. Atoms tagged 0 stayed where the potentials put them, and those tagged 2 moved as one body. The undoped stacks' and crystalline oxides' values were calculated beforehand in the DFT code, with the same PAW files. A threshold shift is the vacuum step of a blank, which is the same stack with a layer of HfO₂, less this stack's. In trials with Tc alone, no chain of bonds joined the silica to the hafnia in 8 of 11 cells. The shift of such a cell is that of two separate faces with the oxide between them, and not of a bonded gate stack.", "check_against_measurements": "This method missed its check: for six elements, differences between mean shifts were 0.32 V off, where 0.25 was allowed and predicting no change gives 0.44. That supports a large change's direction, and not its size. The other quantities are unchecked. Measured with Sr alone, in other stacks: the most negative of five caps of unknown dose (Kirsch et al., Applied Physics Letters, 2008), whose shifts were 0.25 to 0.6 V in size (Sivasubramani et al., VLSI Symposium 2007). No measured shift was compared for Tc.", "limits": "There is no silicon channel, gate metal or fixed charge, and the layer was put at the interface by hand. The potentials have no explicit long-range electrostatics. PET-MAD's energies favour large dipoles more than r²SCAN's do, so it probably exaggerates differences between layers. The slab's free faces can set its gap. The melt's height is fixed by an assumed volume for each oxide, which the added thickness mostly repeats.", "note": "This is one small glass. Its step scatters from glass to glass by 0.6 to 1.2 V, depending on the layer, so only the mean of many is a prediction. A state's shares are as the DFT code divides it among the atoms, and another division would give other shares.", "zero_of_the_shifts": "The blank only adds HfO₂ to HfO₂, which should shift nothing, yet its vacuum step lies 0.26 ± 0.05 V from that of the stack with no layer, for an unknown cause. So the zero of these shifts is unsure by about that much, and those from the blank were mostly more negative than the measured ones.", "threshold_shift_of_all_cells_V": {"mean": -0.883, "standard_error": 0.09, "cells": 110, "mean_from_the_stack_with_no_layer": -0.602}, "r2SCAN": {"vacuum_step_hafnia_less_silica_eV": 0.322, "slab_gap_eV": 0.906, "highest_filled_state_shares": {"O": 0.95, "Si": 0.0, "Hf": 0.03, "Sr": 0.01, "Tc": 0.0}, "lowest_empty_state_shares": {"O": 0.49, "Si": 0.0, "Hf": 0.01, "Sr": 0.02, "Tc": 0.49}, "threshold_shift_V": -1.745, "largest_force_left_eV_per_angstrom": 0.56, "dopants": {"Sr": {"effective_coordination_number": 5.25, "oxygen_bond_angstrom": 2.515, "share_of_its_oxygens_on_Si": 0.44, "share_of_its_oxygens_on_Hf": 0.36}, "Tc": {"effective_coordination_number": 4.21, "oxygen_bond_angstrom": 1.743, "share_of_its_oxygens_on_Si": 0.0, "share_of_its_oxygens_on_Hf": 0.33}}, "Si_O_Si_bridges": 45, "oxygens_on_one_Si": 6, "O_O_bonds": 0}, "structure_from_the_learned_potentials": {"cell_angstrom": [10.5, 10.5, 30.0], "elements": "O O Si O O O O O O Si Si O Si Si Si O O O Si O O O Si O O O Si Si O O Si O O O Si O Si O O Si O O O O O Si O Si O Si Si O O Si Si Si O O O O O Si O O O O Si Si O O O O Hf Hf O Hf O O Hf O Hf O O Hf Hf O Hf O Hf O O O O O O Hf O O O O O Hf O Hf O O Hf Hf O O Hf O O O O O O O O O Hf O O O O Hf O O Hf Hf Hf O O Hf O Hf Hf O O O O O Hf O O Sr O Sr Sr O O O O Tc Sr O O O O Tc O O O Sr Sr", "tags": "100001000111110101000100000111101001000111011101100111001001000100101010111212121111222121222211111122111121212122212122121122121111222222221122111111111111111111111", "positions_angstrom": [[5.374, 4.634, 10.251], [2.27, 1.735, 8.471], [4.449, 5.534, 6.273], [8.019, 7.15, 5.281], [8.524, 3.012, 6.505], [0.34, 4.687, 10.564], [5.318, 6.712, 5.532], [0.569, 9.319, 8.721], [6.514, 10.289, 7.771], [2.847, 0.72, 9.634], [9.444, 8.33, 11.514], [5.896, 8.564, 9.852], [2.107, 1.182, 13.749], [0.303, 0.676, 11.304], [6.81, 8.898, 8.588], [10.437, 2.023, 10.529], [5.598, 1.404, 5.908], [8.319, 9.066, 9.192], [6.651, 0.181, 6.173], [6.735, 7.722, 7.478], [9.37, 0.597, 7.924], [3.21, 0.162, 12.977], [8.494, 4.187, 7.618], [1.124, 5.967, 8.396], [9.398, 8.479, 6.972], [2.342, 7.92, 7.25], [1.857, 1.486, 6.883], [9.783, 3.478, 10.252], [4.135, 1.036, 10.568], [4.844, 3.365, 14.98], [8.256, 4.11, 12.89], [7.057, 4.287, 8.318], [5.379, 6.932, 11.813], [2.818, 5.676, 6.179], [5.484, 4.293, 8.663], [4.275, 4.522, 12.587], [4.62, 2.615, 6.406], [8.17, 0.663, 5.736], [8.886, 5.684, 7.202], [6.18, 8.328, 11.428], [1.73, 0.229, 10.712], [7.783, 8.212, 11.776], [1.88, 10.378, 6.651], [10.291, 8.092, 12.861], [0.665, 1.021, 12.865], [0.768, 6.212, 10.011], [4.791, 5.529, 7.868], [4.361, 3.135, 13.52], [5.428, 9.649, 12.114], [1.972, 9.331, 7.884], [1.638, 6.504, 6.93], [8.595, 3.582, 11.324], [2.742, 2.667, 13.38], [5.494, 5.254, 11.76], [9.27, 1.555, 6.601], [6.573, 7.714, 5.859], [9.999, 7.265, 10.35], [0.367, 1.914, 6.324], [4.869, 4.063, 5.673], [5.176, 1.882, 12.764], [4.868, 2.918, 8.007], [9.285, 6.987, 6.319], [3.149, 9.836, 8.876], [6.832, 4.911, 12.576], [9.59, 3.572, 8.646], [6.321, 9.27, 5.386], [4.555, 0.557, 12.088], [9.541, 9.507, 8.228], [1.69, 0.878, 15.215], [3.066, 2.214, 6.086], [1.973, 6.577, 10.983], [0.346, 6.641, 5.928], [4.922, 4.231, 20.43], [8.296, 4.401, 20.546], [2.191, 3.92, 16.633], [3.113, 0.709, 23.182], [6.713, 0.495, 21.044], [8.363, 9.8, 22.703], [4.994, 9.803, 20.589], [6.612, 7.395, 24.717], [10.027, 1.866, 19.264], [10.095, 3.209, 20.805], [10.092, 5.733, 21.051], [6.641, 1.748, 19.242], [10.113, 5.956, 23.193], [3.109, 4.582, 24.667], [8.366, 3.292, 24.29], [10.131, 8.45, 20.98], [4.864, 8.543, 24.287], [0.903, 3.265, 18.652], [1.364, 7.072, 22.901], [4.862, 1.827, 22.896], [4.863, 7.074, 22.899], [3.111, 9.833, 24.65], [8.94, 8.542, 18.743], [8.485, 9.617, 20.599], [6.52, 8.111, 17.568], [6.786, 8.5, 20.557], [1.116, 0.585, 19.004], [5.041, 0.467, 19.039], [10.111, 7.394, 24.716], [3.113, 5.956, 23.193], [10.072, 0.536, 21.045], [1.337, 4.299, 20.498], [4.446, 8.148, 19.675], [4.882, 5.716, 18.978], [6.612, 5.959, 23.19], [7.738, 9.666, 17.372], [10.117, 2.142, 24.71], [6.611, 3.157, 20.844], [8.363, 8.546, 24.288], [3.094, 3.299, 20.378], [8.368, 4.551, 22.71], [1.367, 1.826, 22.891], [1.358, 9.798, 22.703], [5.309, 3.138, 18.645], [6.615, 9.838, 24.659], [3.115, 0.086, 21.038], [4.868, 9.799, 22.704], [10.118, 4.584, 24.668], [1.282, 9.848, 20.535], [3.113, 2.139, 24.717], [6.559, 5.695, 21.021], [8.295, 3.086, 18.938], [4.859, 4.548, 22.711], [4.862, 3.292, 24.292], [1.615, 8.224, 19.393], [6.614, 4.585, 24.661], [3.087, 6.769, 19.286], [6.477, 7.018, 19.246], [10.184, 7.081, 19.509], [3.066, 5.796, 21.03], [8.362, 7.075, 22.899], [10.115, 0.707, 23.184], [6.613, 2.145, 24.713], [1.363, 8.542, 24.288], [6.613, 0.709, 23.185], [3.116, 7.392, 24.719], [10.112, 9.836, 24.658], [8.364, 1.826, 22.897], [8.415, 0.448, 19.04], [9.981, 2.18, 17.009], [1.366, 3.291, 24.289], [1.363, 4.547, 22.708], [1.264, 5.766, 19.059], [2.268, 8.324, 12.471], [1.979, 6.476, 14.432], [1.258, 4.694, 12.891], [9.586, 1.034, 14.887], [8.075, 2.938, 13.978], [10.114, 5.132, 16.733], [8.661, 9.416, 15.706], [6.929, 1.023, 17.129], [0.497, 3.658, 16.599], [6.786, 3.206, 16.223], [8.318, 5.983, 19.152], [3.188, 6.832, 17.087], [9.75, 9.96, 11.19], [9.358, 5.202, 13.344], [2.212, 7.497, 15.835], [2.947, 8.876, 15.188], [0.342, 3.349, 14.892], [0.661, 7.876, 16.439], [9.214, 7.177, 14.844], [3.143, 1.897, 18.273]]}, "structure_after_r2SCAN": {"cell_angstrom": [10.5, 10.5, 30.0], "elements": "O O Si O O O O O O Si Si O Si Si Si O O O Si O O O Si O O O Si Si O O Si O O O Si O Si O O Si O O O O O Si O Si O Si Si O O Si Si Si O O O O O Si O O O O Si Si O O O O Hf Hf O Hf O O Hf O Hf O O Hf Hf O Hf O Hf O O O O O O Hf O O O O O Hf O Hf O O Hf Hf O O Hf O O O O O O O O O Hf O O O O Hf O O Hf Hf Hf O O Hf O Hf Hf O O O O O Hf O O Sr O Sr Sr O O O O Tc Sr O O O O Tc O O O Sr Sr", "tags": "100001000111110101000100000111101001000111011101100111001001000100101010111212121111222121222211111122111121212122212122121122121111222222221122111111111111111111111", "positions_angstrom": [[5.34, 4.684, 10.226], [2.27, 1.735, 8.471], [4.449, 5.534, 6.273], [8.019, 7.15, 5.281], [8.524, 3.012, 6.505], [0.334, 4.699, 10.534], [5.318, 6.712, 5.532], [0.569, 9.319, 8.721], [6.514, 10.289, 7.771], [2.871, 0.733, 9.627], [9.443, 8.308, 11.506], [5.879, 8.59, 9.83], [2.225, 1.236, 13.722], [0.334, 0.668, 11.39], [6.81, 8.898, 8.588], [10.392, 2.08, 10.756], [5.598, 1.404, 5.908], [8.316, 9.076, 9.184], [6.651, 0.181, 6.173], [6.735, 7.722, 7.478], [9.37, 0.597, 7.924], [3.312, 0.187, 12.935], [8.494, 4.187, 7.618], [1.124, 5.967, 8.396], [9.398, 8.479, 6.972], [2.342, 7.92, 7.25], [1.857, 1.486, 6.883], [9.766, 3.504, 10.256], [4.177, 1.046, 10.514], [4.738, 3.35, 14.906], [8.193, 4.272, 12.689], [7.057, 4.287, 8.318], [5.278, 7.053, 11.766], [2.818, 5.676, 6.179], [5.484, 4.293, 8.663], [4.316, 4.597, 12.558], [4.62, 2.615, 6.406], [8.17, 0.663, 5.736], [8.886, 5.684, 7.202], [6.181, 8.385, 11.409], [1.729, 0.292, 10.683], [7.778, 8.213, 11.734], [1.88, 10.378, 6.651], [10.284, 8.025, 12.825], [0.778, 0.786, 12.963], [0.752, 6.225, 9.998], [4.791, 5.529, 7.868], [4.354, 3.171, 13.416], [5.558, 9.761, 12.074], [1.972, 9.331, 7.884], [1.638, 6.504, 6.93], [8.442, 3.684, 11.136], [2.77, 2.675, 13.1], [5.452, 5.389, 11.702], [9.27, 1.555, 6.601], [6.573, 7.714, 5.859], [9.975, 7.273, 10.294], [0.367, 1.914, 6.324], [4.869, 4.063, 5.673], [5.242, 1.964, 12.669], [4.868, 2.918, 8.007], [9.285, 6.987, 6.319], [3.149, 9.836, 8.876], [6.868, 5.22, 12.414], [9.59, 3.572, 8.646], [6.321, 9.27, 5.386], [4.625, 0.62, 12.047], [9.541, 9.507, 8.228], [2.221, 1.22, 15.27], [3.066, 2.214, 6.086], [1.974, 6.615, 10.92], [0.346, 6.641, 5.928], [5.035, 4.035, 19.815], [8.461, 4.246, 19.892], [1.927, 4.296, 15.775], [3.277, 0.531, 22.512], [6.852, 0.33, 20.402], [8.527, 9.623, 22.033], [5.175, 9.607, 19.915], [6.776, 7.218, 24.046], [10.192, 1.656, 18.544], [10.28, 3.034, 20.067], [10.241, 5.568, 20.361], [6.824, 1.593, 18.683], [10.276, 5.779, 22.523], [3.273, 4.405, 23.996], [8.53, 3.114, 23.619], [10.304, 8.271, 20.28], [5.028, 8.366, 23.617], [1.06, 3.098, 17.84], [1.528, 6.895, 22.23], [5.025, 1.649, 22.226], [5.027, 6.897, 22.228], [3.275, 9.655, 23.98], [9.03, 8.383, 18.074], [8.663, 9.434, 19.947], [6.668, 7.779, 16.858], [6.952, 8.342, 19.89], [1.288, 0.412, 18.342], [5.442, 0.089, 18.232], [10.275, 7.217, 24.046], [3.277, 5.778, 22.523], [10.231, 0.356, 20.364], [1.498, 4.118, 19.83], [4.638, 7.914, 19.071], [5.028, 5.487, 18.304], [6.776, 5.781, 22.52], [7.647, 9.561, 16.844], [10.281, 1.964, 24.039], [6.763, 2.992, 20.238], [8.527, 8.369, 23.618], [3.189, 3.114, 19.684], [8.532, 4.373, 22.04], [1.531, 1.649, 22.221], [1.522, 9.62, 22.032], [5.396, 2.881, 18.094], [6.779, 9.661, 23.989], [3.313, -0.083, 20.313], [5.032, 9.622, 22.034], [10.282, 4.407, 23.997], [1.46, 9.684, 19.865], [3.277, 1.961, 24.046], [6.7, 5.516, 20.35], [8.403, 2.937, 18.3], [5.022, 4.371, 22.04], [5.026, 3.114, 23.621], [1.817, 8.064, 18.724], [6.777, 4.408, 23.991], [3.248, 6.578, 18.671], [6.599, 6.829, 18.627], [10.328, 6.92, 18.8], [3.245, 5.589, 20.383], [8.525, 6.898, 22.229], [10.279, 0.53, 22.513], [6.777, 1.967, 24.042], [1.527, 8.364, 23.617], [6.777, 0.532, 22.514], [3.279, 7.215, 24.049], [10.276, 9.659, 23.988], [8.528, 1.648, 22.226], [8.534, 0.288, 18.402], [10.024, 1.895, 16.428], [1.53, 3.113, 23.619], [1.527, 4.369, 22.038], [1.429, 5.59, 18.403], [2.18, 8.463, 12.319], [2.235, 6.588, 13.983], [1.291, 4.702, 12.827], [8.882, 1.075, 14.462], [7.825, 3.151, 13.751], [9.744, 4.748, 16.151], [8.56, 9.321, 15.201], [7.157, 1.014, 16.384], [0.41, 3.488, 15.968], [6.77, 3.429, 16.04], [8.457, 5.811, 18.489], [3.385, 6.815, 16.517], [9.779, 9.954, 11.202], [9.394, 5.24, 13.106], [2.161, 7.415, 15.494], [2.518, 8.99, 15.013], [0.17, 3.027, 14.287], [0.59, 7.335, 16.173], [8.963, 7.038, 14.727], [3.317, 1.654, 17.47]]}, "run_times": ["melt and quench of 2 cells with the learned potential PET-MAD, 64 runs (165 atoms): 2,570 to 5,866 s each on 4 vCPUs (AMD EPYC, Intel Xeon).", "r²SCAN relaxation, 127 runs (165 atoms): 171 to 1,228 s each on 16 vCPUs (AMD EPYC, Intel Xeon).", "HSE06 single point, 4 runs (165 atoms): 699 to 2,235 s each on 16 vCPUs (AMD EPYC, Intel Xeon)."]}